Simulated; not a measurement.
{"material": "Ti₃Ga on diamond(001)", "family": "contacts to diamond", "design": {"semiconductor": "diamond", "face": "(001)", "contact": "Ti3Ga", "termination": null}, "name": "Ti₃Ga on diamond(001)", "semiconductor": "diamond", "semiconductor_face": "(001)", "contact": "Ti3Ga", "contact_structure": "relaxed from COD 1523233", "contact_space_group": "P6_3/mmc", "spin": "none, so any magnetic order is left out", "terminating_element": null, "segregated_element": null, "method": "Periodic cells of alternating semiconductor and contact, each with two interfaces and its own orientation of the contact, which takes the strain. The learned potential PET-MAD chose each cell's endings and arrangement. Our DFT code then relaxed all but the semiconductor's middle in r²SCAN (PAW, 480 eV). A barrier joins r²SCAN's Fermi level to the bulk's HSE06 band edges through the electrostatic potential in that middle, with spin–orbit coupling in the valence edge. It and the interface energy are means of the cell's two interfaces. The interface energy is against the bulk semiconductor and the strained contact, whose strain energy is the learned potential's, at the chemical potentials given, which are in the middle of any range that is left free, and against the pure element for any added atoms. That with no reservoir has each cell at the potentials that favour it least, of those that the two crystals allow. A relaxation has settled once its forces are under 0.12 eV/Å and the next step promises under 0.03 eV, or once they are under 0.35 eV/Å and two steps have gained under 0.03 eV.", "check_against_measurements": {"summary": "This method failed its comparison with measurements on such contacts. Against published hole barriers of 38 contacts on bare or terminated diamond, it was 0.62 eV off (root mean square), and 0.31 eV too high on average. The difference between two contacts or terminations was 0.66 eV off, which ties with the 0.67 eV of predicting none. Compounds and interface energies are unchecked. That comparison came before terminated faces were made to keep their order, and a rerun of most of those cases was no better. The calculated gap is 5.30 eV, against a measured 5.47 (as quoted by Baumann and Nemanich, Journal of Applied Physics 83, 2072, 1998). So these values are this method's, and aren't known to be a real contact's.", "properties": {}}, "notes": ["with one cell, the barrier is that of the arrangement found, and another search could give a different one", "every interface is clean and at 0 K; the search lets the outer 3 to 4 Å of each crystal mix, which for a reactive metal can take up most or all of the contact, as that may be only 11 Å thick", "the search is short and can miss the lowest arrangement, and the barriers have no image lowering or band bending", "the k-mesh is shifted to leave out the zone's centre, so states at a band's very edge aren't sampled; a negative barrier means that the Fermi level lies in the band, and its size is rough", "VASP supplied the band edges' small steps from the k-mesh to the true extrema, and the spin–orbit shift"], "electron_barrier_eV": 3.63, "hole_barrier_eV": 1.66, "hse06_band_gap_eV": 5.3, "interface_energy_J_per_m2": 2.58, "interface_energy_with_no_reservoir_J_per_m2": 2.83, "values_are": "means over the cells", "cells_without_a_result": 0, "barrier_standard_error_eV": 0.16, "barrier_standard_error_is": "from the difference between a cell's two interfaces", "chemical_potentials_against_the_elements_eV": {"C": 0.0, "Ti": -0.24, "Ga": -0.72}, "cells": [{"contact_face": "(10-11)", "contact_strains_percent": [3.9, -4.5], "area_angstrom2": 38.0, "formula": "C109Ga6Ti23", "electron_barrier_eV": 3.63, "hole_barrier_eV": 1.66, "interface_energy_J_per_m2": 2.58, "rough_electron_barriers_at_the_semiconductors_upper_and_lower_faces_from_the_field_in_its_middle_eV": [3.79, 3.48], "k_mesh": [6, 4, 1], "largest_force_eV_per_angstrom": 0.298, "relaxation_settled": true, "thickest_mixed_layer_angstrom": 0.3, "contact_atoms": 29, "contact_atoms_over_3.6_angstrom_from_the_semiconductors": 14, "structure_from_the_learned_potential": {"lattice_angstrom": [[2.518, 5.035, 0.0], [-5.035, 5.035, 0.0], [-0.488, -1.131, 28.723]], "species": ["Ti", "Ga", "Ga", "Ti", "Ti", "Ti", "Ti", "Ti", "C", "C", "C", "C", "C", "C", "C", "C", "C", "C", "C", "C", "C", "C", "C", "C", "C", "C", "C", "C", "C", "C", "C", "C", "C", "C", "C", "C", "C", "C", "C", "C", "C", "C", "C", "C", "C", "C", "C", "C", "C", "C", "C", "C", "C", "C", "C", "C", "C", "C", "C", "C", "C", "C", "C", "C", "C", "C", "C", "C", "C", "C", "C", "C", "C", "C", "C", "C", "C", "C", "C", "C", "C", "C", "C", "C", "C", "C", "C", "C", "C", "C", "C", "C", "C", "C", "C", "C", "C", "C", "C", "C", "C", "C", "C", "C", "C", "C", "C", "C", "C", "C", "C", "C", "C", "C", "C", "C", "Ti", "Ti", "C", "Ti", "Ti", "Ti", "Ti", "Ga", "Ga", "Ti", "Ti", "Ti", "Ti", "Ti", "Ti", "Ga", "Ga", "Ti", "Ti", "Ti", "Ti", "Ti"], "cartesian_positions_angstrom": [[-2.289, 4.896, -10.717], [-1.011, 7.302, -10.587], [-4.816, 5.464, -10.305], [-3.596, 7.628, -9.441], [1.44, 6.119, -8.292], [-3.861, 4.016, -8.363], [-0.999, 3.758, -8.476], [-1.488, 6.254, -8.243], [0.014, 7.562, -7.209], [0.451, 2.515, -7.156], [0.052, 5.054, -7.126], [-2.944, 7.558, -7.13], [-2.595, 4.986, -7.072], [2.536, 5.026, -7.022], [0.048, 3.792, -6.287], [-0.0, 6.302, -6.287], [0.038, 1.259, -6.244], [-2.534, 3.744, -6.257], [-2.569, 6.26, -6.249], [-2.55, 8.808, -6.237], [-1.246, 3.755, -5.373], [-1.249, 1.294, -5.348], [-1.277, 6.307, -5.35], [-1.273, 8.761, -5.331], [1.26, 3.805, -5.32], [-3.779, 6.257, -5.303], [-1.252, 2.522, -4.463], [-1.257, 5.022, -4.476], [1.262, 5.051, -4.454], [-1.258, 7.542, -4.444], [1.252, 2.514, -4.452], [-3.78, 5.005, -4.44], [0.0, 0.0, -3.561], [0.0, 2.518, -3.561], [0.0, 5.036, -3.561], [0.0, 7.553, -3.561], [-2.518, 5.036, -3.561], [-2.518, 7.553, -3.561], [0.0, 1.259, -2.67], [0.0, 3.777, -2.67], [0.0, 6.294, -2.67], [-2.518, 3.777, -2.67], [-2.518, 6.294, -2.67], [-2.518, 8.812, -2.67], [-1.259, 8.812, -1.78], [-3.777, 6.294, -1.78], [1.259, 3.777, -1.78], [-1.259, 1.259, -1.78], [-1.259, 3.777, -1.78], [-1.259, 6.294, -1.78], [-3.777, 5.036, -0.89], [-3.777, 7.553, -0.89], [1.259, 5.036, -0.89], [-1.259, 2.518, -0.89], [-1.259, 5.036, -0.89], [-1.259, 7.553, -0.89], [0.0, 7.553, 0.0], [-2.518, 5.036, 0.0], [-2.518, 7.553, 0.0], [0.0, 0.0, 0.0], [0.0, 2.518, 0.0], [0.0, 5.036, 0.0], [-2.518, 3.777, 0.89], [-2.518, 6.294, 0.89], [-2.518, 8.812, 0.89], [0.0, 1.259, 0.89], [0.0, 3.777, 0.89], [0.0, 6.294, 0.89], [-1.259, 1.259, 1.78], [-1.259, 3.777, 1.78], [-1.259, 6.294, 1.78], [-1.259, 8.812, 1.78], [-3.777, 6.294, 1.78], [1.259, 3.777, 1.78], [-1.259, 2.518, 2.67], [-1.259, 5.036, 2.67], [-1.259, 7.553, 2.67], [-3.777, 5.036, 2.67], [-3.777, 7.553, 2.67], [1.259, 5.036, 2.67], [0.0, 0.0, 3.561], [0.0, 2.518, 3.561], [0.0, 5.036, 3.561], [-2.518, 2.518, 3.561], [-2.518, 5.036, 3.561], [-2.518, 7.553, 3.561], [-0.003, 6.298, 4.439], [0.008, 3.778, 4.44], [0.003, 1.242, 4.451], [-2.52, 6.306, 4.465], [-2.519, 3.785, 4.451], [-2.519, 8.801, 4.464], [1.259, 6.272, 5.32], [-1.249, 3.804, 5.312], [-1.246, 6.329, 5.331], [1.25, 3.756, 5.347], [-3.791, 6.292, 5.378], [-3.778, 3.787, 5.373], [-1.259, 2.519, 6.145], [-1.246, 5.11, 6.199], [1.231, 4.976, 6.225], [-1.238, 7.567, 6.252], [1.222, 2.511, 6.264], [-3.787, 5.036, 6.287], [-2.432, 2.536, 7.107], [-2.468, 5.056, 7.132], [-0.014, 5.064, 7.135], [-0.092, 2.528, 7.145], [-2.537, 7.569, 7.179], [2.455, 5.021, 7.191], [-2.077, 3.821, 7.931], [-0.431, 3.821, 7.952], [0.397, 6.305, 7.965], [-2.535, 6.276, 8.017], [-0.466, 1.276, 8.03], [-2.558, 8.795, 8.063], [-0.993, 7.584, 9.061], [0.984, 2.794, 9.297], [-2.515, 6.182, 9.429], [-4.329, 5.054, 9.569], [-1.322, 4.128, 9.974], [0.861, 6.289, 10.155], [-2.279, 6.318, 11.401], [-3.306, 3.528, 11.581], [0.24, 2.049, 11.919], [1.66, 4.412, 11.916], [-1.001, 4.31, 13.006], [0.316, 6.714, 13.151], [-3.715, 5.116, 13.673], [-2.387, 7.58, 13.766], [-0.044, 2.351, 14.759], [1.307, 4.78, 14.801], [-2.503, 3.309, 15.343], [-1.147, 5.702, 15.514], [-3.908, 5.58, 16.366], [-2.537, 7.967, 16.376], [1.078, 6.388, 17.222], [-0.149, 3.708, 17.544]]}, "structure_relaxed_in_r2scan": {"lattice_angstrom": [[2.518, 5.035, 0.0], [-5.035, 5.035, 0.0], [-0.488, -1.228, 28.736]], "species": ["Ti", "Ga", "Ga", "Ti", "Ti", "Ti", "Ti", "Ti", "C", "C", "C", "C", "C", "C", "C", "C", "C", "C", "C", "C", "C", "C", "C", "C", "C", "C", "C", "C", "C", "C", "C", "C", "C", "C", "C", "C", "C", "C", "C", "C", "C", "C", "C", "C", "C", "C", "C", "C", "C", "C", "C", "C", "C", "C", "C", "C", "C", "C", "C", "C", "C", "C", "C", "C", "C", "C", "C", "C", "C", "C", "C", "C", "C", "C", "C", "C", "C", "C", "C", "C", "C", "C", "C", "C", "C", "C", "C", "C", "C", "C", "C", "C", "C", "C", "C", "C", "C", "C", "C", "C", "C", "C", "C", "C", "C", "C", "C", "C", "C", "C", "C", "C", "C", "C", "C", "C", "Ti", "Ti", "C", "Ti", "Ti", "Ti", "Ti", "Ga", "Ga", "Ti", "Ti", "Ti", "Ti", "Ti", "Ti", "Ga", "Ga", "Ti", "Ti", "Ti", "Ti", "Ti"], "cartesian_positions_angstrom": [[-2.281, 4.928, -10.739], [-1.033, 7.344, -10.622], [-4.769, 5.598, -10.33], [-3.593, 7.674, -9.374], [1.431, 6.127, -8.306], [-3.786, 4.118, -8.468], [-0.976, 3.782, -8.544], [-1.496, 6.301, -8.269], [0.013, 7.575, -7.226], [0.448, 2.521, -7.136], [0.019, 5.064, -7.128], [-2.944, 7.565, -7.109], [-2.6, 5.018, -7.063], [2.565, 5.022, -7.048], [0.042, 3.797, -6.278], [0.006, 6.322, -6.282], [0.057, 1.26, -6.236], [-2.526, 3.757, -6.267], [-2.561, 6.288, -6.229], [-2.562, 8.811, -6.235], [-1.245, 3.763, -5.371], [-1.245, 1.29, -5.35], [-1.264, 6.311, -5.353], [-1.275, 8.772, -5.344], [1.255, 3.812, -5.317], [-3.774, 6.268, -5.297], [-1.253, 2.529, -4.459], [-1.256, 5.034, -4.472], [1.261, 5.053, -4.45], [-1.262, 7.546, -4.45], [1.254, 2.524, -4.444], [-3.779, 5.012, -4.443], [0.0, 0.0, -3.561], [0.0, 2.518, -3.561], [0.0, 5.036, -3.561], [0.0, 7.553, -3.561], [-2.518, 5.036, -3.561], [-2.518, 7.553, -3.561], [0.0, 1.259, -2.67], [0.0, 3.777, -2.67], [0.0, 6.294, -2.67], [-2.518, 3.777, -2.67], [-2.518, 6.294, -2.67], [-2.518, 8.812, -2.67], [-1.259, 8.812, -1.78], [-3.777, 6.294, -1.78], [1.259, 3.777, -1.78], [-1.259, 1.259, -1.78], [-1.259, 3.777, -1.78], [-1.259, 6.294, -1.78], [-3.777, 5.036, -0.89], [-3.777, 7.553, -0.89], [1.259, 5.036, -0.89], [-1.259, 2.518, -0.89], [-1.259, 5.036, -0.89], [-1.259, 7.553, -0.89], [0.0, 7.553, 0.0], [-2.518, 5.036, 0.0], [-2.518, 7.553, 0.0], [0.0, 0.0, 0.0], [0.0, 2.518, 0.0], [0.0, 5.036, 0.0], [-2.518, 3.777, 0.89], [-2.518, 6.294, 0.89], [-2.518, 8.812, 0.89], [0.0, 1.259, 0.89], [0.0, 3.777, 0.89], [0.0, 6.294, 0.89], [-1.259, 1.259, 1.78], [-1.259, 3.777, 1.78], [-1.259, 6.294, 1.78], [-1.259, 8.812, 1.78], [-3.777, 6.294, 1.78], [1.259, 3.777, 1.78], [-1.259, 2.518, 2.67], [-1.259, 5.036, 2.67], [-1.259, 7.553, 2.67], [-3.777, 5.036, 2.67], [-3.777, 7.553, 2.67], [1.259, 5.036, 2.67], [0.0, 0.0, 3.561], [0.0, 2.518, 3.561], [0.0, 5.036, 3.561], [-2.518, 2.518, 3.561], [-2.518, 5.036, 3.561], [-2.518, 7.553, 3.561], [0.013, 6.295, 4.438], [0.007, 3.776, 4.438], [0.007, 1.246, 4.453], [-2.52, 6.303, 4.459], [-2.515, 3.787, 4.452], [-2.517, 8.804, 4.461], [1.268, 6.272, 5.326], [-1.243, 3.8, 5.31], [-1.244, 6.322, 5.321], [1.252, 3.752, 5.349], [-3.783, 6.288, 5.376], [-3.776, 3.779, 5.366], [-1.245, 2.519, 6.145], [-1.23, 5.102, 6.194], [1.25, 4.975, 6.234], [-1.232, 7.559, 6.252], [1.227, 2.507, 6.275], [-3.772, 5.029, 6.283], [-2.412, 2.527, 7.096], [-2.446, 5.044, 7.124], [0.003, 5.045, 7.13], [-0.098, 2.517, 7.144], [-2.529, 7.553, 7.163], [2.477, 5.009, 7.193], [-2.062, 3.807, 7.942], [-0.428, 3.812, 7.961], [0.411, 6.288, 7.968], [-2.494, 6.264, 7.987], [-0.466, 1.262, 8.03], [-2.548, 8.785, 8.071], [-1.003, 7.544, 9.04], [0.984, 2.871, 9.375], [-2.619, 6.203, 9.39], [-4.394, 5.035, 9.606], [-1.329, 4.145, 10.015], [0.819, 6.322, 10.212], [-2.388, 6.248, 11.354], [-3.383, 3.461, 11.546], [0.203, 2.058, 11.962], [1.63, 4.471, 11.924], [-1.029, 4.241, 13.01], [0.239, 6.688, 13.128], [-3.747, 5.063, 13.648], [-2.458, 7.534, 13.756], [-0.109, 2.303, 14.75], [1.276, 4.744, 14.799], [-2.541, 3.286, 15.328], [-1.163, 5.686, 15.529], [-3.901, 5.586, 16.327], [-2.527, 7.957, 16.385], [1.075, 6.362, 17.216], [-0.125, 3.65, 17.601]]}}], "notes_on_the_results": {"notes": ["the search could add or remove atoms at the chemical potentials given, as if from a reservoir, and the interface energy includes what that gained; had the two crystals been their only source, with pure elements left over, the same cells would give 2.83 J/m², or less if those elements reacted in turn"]}, "run_times": ["structure search with the learned potential PET-MAD (138 atoms): 1,004 s on 16 vCPUs (AMD EPYC).", "r²SCAN relaxation in our DFT code (138 atoms): 470 s on 16 vCPUs (Intel Xeon).", "r²SCAN single point in our DFT code (138 atoms): 219 s on 16 vCPUs (AMD EPYC)."]}